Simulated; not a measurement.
{"series": "CF*, on the clean faces of conductors", "what_changes": "the face", "about": "These values are gathered from the members' own records, and the series may have further members that aren't given here. A pair of members is compared in the methods that have both. The methods disagree on it if two put it in opposite orders, each by more than any stated margin, and it's otherwise too close to tell if one is within that margin. Signs are counted likewise. A percentage is null where the mean size is within the margin. Agreement between methods doesn't show that they're right.", "quantities": [{"quantity": "the energy of CH4(g) + HF(g) → CF* + 2.5 H2(g), in eV", "methods_and_checks": ["Plane-wave PAW DFT. rev-vdW-DF2 made the structures and vibrations, from starts that learned potentials proposed, and r²SCAN+rVV10, optB88-vdW and RPBE are single points on those structures. optB88-vdW is close kin to rev-vdW-DF2, so their agreement shows little, and RPBE has no dispersion, so it binds large fragments too weakly. A star marks what is adsorbed. Each fragment is alone in its cell on a clean face, where a film that grows is crowded and rough. Energies are electronic, with no zero-point energy unless they say so. Against 9 binding energies of H, O and small molecules on Ru, Rh and Ir, derived from measurements, the mean absolute error was 0.33 eV (29% of the mean size) in rev-vdW-DF2, 0.49 (43%) in r²SCAN+rVV10, 0.33 (29%) in optB88-vdW and 0.29 (25%) in RPBE. In rev-vdW-DF2, all of them were too strong. RPBE's error is mostly that of NH₃ and two alkanes, which it binds too weakly or not at all. In rev-vdW-DF2, 7 differences between them of over 0.2 eV (0.61 on average) were 25% off, and 100% had the right sign. So rev-vdW-DF2 missed our pass mark (0.2 eV and 25%, with differences under 50% off and 85% right in sign). Trends between faces are barely tested. No measured case had a halogen, a precursor or a large ligand, or was on Mo or a compound."], "members": [{"member": "Co(0001)", "rev-vdW-DF2": 1.51, "r²SCAN+rVV10": 2.03, "optB88-vdW": 1.52, "RPBE": 2.13}, {"member": "Cu(111)", "rev-vdW-DF2": 3.05, "r²SCAN+rVV10": 3.12, "optB88-vdW": 3.05, "RPBE": 3.53}, {"member": "Ir(100)", "rev-vdW-DF2": 0.9, "r²SCAN+rVV10": 0.91, "optB88-vdW": 0.96, "RPBE": 1.42}, {"member": "Ir(111)", "rev-vdW-DF2": 1.03, "r²SCAN+rVV10": 1.06, "optB88-vdW": 1.08, "RPBE": 1.56}, {"member": "Ir(211)", "rev-vdW-DF2": 1.07, "r²SCAN+rVV10": 1.11, "optB88-vdW": 1.11, "RPBE": 1.55}, {"member": "Pt(111)", "rev-vdW-DF2": 1.14, "r²SCAN+rVV10": 1.09, "optB88-vdW": 1.19, "RPBE": 1.68}, {"member": "Rh(100)", "rev-vdW-DF2": 0.91, "r²SCAN+rVV10": 0.92, "optB88-vdW": 0.96, "RPBE": 1.47}, {"member": "Rh(111)", "rev-vdW-DF2": 1.08, "r²SCAN+rVV10": 1.11, "optB88-vdW": 1.11, "RPBE": 1.61}, {"member": "Rh(211)", "rev-vdW-DF2": 1.12, "r²SCAN+rVV10": 1.17, "optB88-vdW": 1.15, "RPBE": 1.61}, {"member": "Ru(0001)", "rev-vdW-DF2": 1.04, "r²SCAN+rVV10": 1.12, "optB88-vdW": 1.06, "RPBE": 1.57}, {"member": "W(110)", "rev-vdW-DF2": 0.85, "r²SCAN+rVV10": 0.85, "optB88-vdW": 0.87, "RPBE": 1.31}], "agreement": {"margin": 0.05, "all methods but RPBE": {"on_each_member's_sign": {"agree": 11, "disagree": 0}, "on_each_pair's_order": {"agree": 39, "disagree": 0, "too_close_to_tell": 16}}, "all methods": {"on_each_member's_sign": {"agree": 11, "disagree": 0}, "on_each_pair's_order": {"agree": 38, "disagree": 1, "too_close_to_tell": 16}}, "r²SCAN+rVV10 against rev-vdW-DF2": {"on_each_member's_sign": {"agree": 11, "disagree": 0}, "on_each_pair's_order": {"agree": 39, "disagree": 0, "too_close_to_tell": 16}, "mean_difference": 0.0718, "mean_absolute_difference_as_percent_of_the_mean_size": 6.5, "mean_absolute_difference_in_changes_between_members_as_percent_of_their_mean_size": 24.0}, "optB88-vdW against rev-vdW-DF2": {"on_each_member's_sign": {"agree": 11, "disagree": 0}, "on_each_pair's_order": {"agree": 44, "disagree": 0, "too_close_to_tell": 11}, "mean_difference": 0.0327, "mean_absolute_difference_as_percent_of_the_mean_size": 2.6, "mean_absolute_difference_in_changes_between_members_as_percent_of_their_mean_size": 4.3}, "RPBE against rev-vdW-DF2": {"on_each_member's_sign": {"agree": 11, "disagree": 0}, "on_each_pair's_order": {"agree": 42, "disagree": 0, "too_close_to_tell": 13}, "mean_difference": 0.522, "mean_absolute_difference_as_percent_of_the_mean_size": 41.9, "mean_absolute_difference_in_changes_between_members_as_percent_of_their_mean_size": 9.7}}}]}